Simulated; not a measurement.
{"formula": "Sr2NiZn2", "space_group": "C2/m", "property": "optical response and colour of a metal", "method": {"name": "r²SCAN", "program": "dft", "known_error": "In our tests on 21 metals, its reflectance near 633 nm missed the measured one by 4 percentage points in the median, but by 19 to 28 in copper, TiN and AuAl₂, and in an earlier test by 38 in VN."}, "notes": ["The spectrum is that of independent particles, without local fields or spin–orbit coupling. The free electrons' damping isn't calculated, but taken as 0.1 eV. The transitions between bands are smeared by 0.1 eV, and their lifetimes, which would smooth peaks and dips, are left out.", "A reflectance is a flat surface's at normal incidence, and the colour is that of its mirror reflection in daylight. They and ε are means over polarisations. The film is free-standing and has that mean ε, and the sunlight is AM1.5G. The sphere is far smaller than the wavelength, and a value for a range is a mean over photon energy.", "The lowest plasmon is taken as the first energy at which ε₁ rises through zero with an ε₂ under 2, or under 5 if that zero is sharp. The strongest peak of energy loss can lie far higher. Over 8 eV ε₁ often grazes zero, so the plasmon can be many eV wide, and another zero could have counted. Its energy hasn't been tested against measurement."], "structure": {"cell": {"a": 11.568, "b": 4.209, "c": 11.557, "beta": 113.74}, "sites": [["Sr", "4i", 0.0942, 0, 0.3883], ["Sr", "4i", 0.2989, 0, 0.8651], ["Ni", "4i", 0.4298, 0, 0.1825], ["Zn", "4i", 0.0389, 0, 0.907], ["Zn", "4i", 0.3807, 0, 0.3666]], "relaxed_in": "r²SCAN", "starting_structure": "a calculated one from the Alexandria database"}, "values": {"unscreened_plasma_energy_of_free_electrons_eV": 3.26, "least_unscreened_plasma_energy_over_polarisations_eV": 2.66, "polarisation_of_plasmon_and_onset": "in the direction in which the crystal conducts best", "lowest_plasmon_eV": 10.41, "interband_onset_eV": null, "reflectance_percent": {"450 nm": 61, "550 nm": 60, "633 nm": 60, "650 nm": 60}, "permittivity_at_633_nm": {"ε1": -7.1, "ε2": 14}, "interband_ε2": {"0.5 eV": 84, "0.75 eV": 44, "1 eV": 26, "1.25 eV": 18, "1.5 eV": 17, "2 eV": 13, "3 eV": 5.8, "5 eV": 2.2}, "plasmonic_quality_−ε1/ε2_at_633_nm": 0.51, "colour_CIELAB": {"L*": 82, "a*": 0, "b*": 0, "C*": 0}, "sunlight_absorbed_by_an_opaque_piece_percent": 35, "daylight_through_a_10_nm_film_percent": 34, "width_of_hyperbolic_range_eV": 0.0, "absorption_of_a_small_sphere_in_water_um2_per_um3": {"400 to 700 nm": 26, "700 to 1350 nm": 7.0}, "mean_interband_ε2_from_800_to_2500_nm": 33}, "ground_state": {"method": "r²SCAN", "program": "dft", "energy_above_hull_meV_per_atom": 55, "magnetic_order": "none"}, "notes_on_the_results": {"notes": ["The free electrons' plasma energy is 3.26 eV (3.7 nearly perpendicular to the ab plane, 3.3 along b and 2.7 at 8° from a). The plasmon is given for light polarised in the direction in which the crystal conducts best. That polarisation's ε₁ first rises through zero at 5.31 eV, but with an ε₂ of 2.1 that is too damped to count as a plasmon. With such a loss a zero counts only if its width is under a fifth of its energy, and this one's width is 2.19 eV. The lowest zero that is sharp, or has little loss, is the plasmon at 10.41 eV.", "For light polarised in the direction in which the crystal conducts best, the ε₂ of the transitions between bands is already over 1 at 0.3 eV, the lowest energy that is looked at, so no onset is given. A clear window, in which it stays under 1 just above the plasmon, is looked for only where the plasmon lies under 5 eV.", "At 633 nm, by axis, ε is −9.8 + 15i at 10° from c, −8.0 + 14i along b and −3.6 + 13i nearly perpendicular to the bc plane. Depending on the polarisation, the reflectance runs from 53 to 65%, a contrast of 12 points.", "Between 0.5 and 5 eV, a small sphere of it in water absorbs with its most prominent peak at 3.88 eV, where its cross-section for each volume is 134 μm² per μm³ and ε is −2.7 + 2.1i for the polarisation that absorbs most. The sphere's plasmon needs ε₁ near −3.5 and a small ε₂.", "From 5.92 eV to 7.50 eV, ε₁ is negative for one polarisation and positive for another, and that is the widest of several such stretches. But to count as hyperbolic it has to be larger in size than ε₂ in both, and no such range is 0.05 eV wide. Within that stretch it comes nearest at 6.96 eV, where ε is −0.21 + 2.5i at 51° from a and 0.16 + 2.0i along b."]}, "run_times": {"this_property": ["r²SCAN single point with independent-particle optics (10 atoms, 240 k-points, 120-point k-mesh for the optics, 166 bands, k·p interpolation between the k-points): 51 s on 16 vCPUs (AMD EPYC)."]}}